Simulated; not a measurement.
{"formula": "La2MnVS6", "space_group": "P2_1/c", "property": "plasma frequency and Fermi velocity", "method": {"name": "r²SCAN", "program": "The DFT code and BoltzTraP2 26.3.1", "known_error": "In our tests on 28 metals, its plasma frequencies missed the measured ones by 13% in the median and were mostly too high, most of all in the magnets Fe and FeSn, at 1.7 and 2.6 times the measured."}, "notes": ["BoltzTraP2 interpolated the bands from 355 irreducible k-points. The sums over the Fermi surface are at 300 K, without spin–orbit coupling. The plasma frequency is Drude's, unscreened. All electrons are taken to have one mean free path λ, which isn't calculated. Correlations that make electrons heavier are left out.", "These are the figures of the magnetic order that is given, and can change much with that order.", "The remaining notes are on the crystal's structure and ground state.", "r²SCAN can give a metal moments that are too large, or that the real one lacks, and can choose the wrong order."], "caution": "Some of these results are doubtful; see the notes after them.", "structure": {"cell": {"a": 6.416, "b": 7.18, "c": 11.149, "beta": 124.96}, "sites": [["La", "4e", 0.2862, 0.0975, 0.7494], ["Mn", "2a", 0, 0, 0], ["V", "2d", 0.5, 0, 0.5], ["S", "4e", 0.1457, 0.0209, 0.249], ["S", "4e", 0.2393, 0.6837, 0.049], ["S", "4e", 0.3641, 0.191, 0.0467]], "relaxed_in": "r²SCAN", "starting_structure": "a calculated one from the Alexandria database"}, "values": {"plasma_frequency_eV": 0.24, "rms_fermi_velocity_1e5_m_per_s": 1.09, "resistivity_times_mean_free_path_1e-16_ohm_m2": 977, "lowest_plasma_frequency_eV": 0.2, "highest_plasma_frequency_eV": 0.26, "resistivity_times_mean_free_path_along_best_axis_1e-16_ohm_m2": 834, "resistivity_times_mean_free_path_along_worst_axis_1e-16_ohm_m2": null, "spin_polarisation_of_current_percent": 100}, "ground_state": {"method": "r²SCAN", "program": "dft", "energy_above_hull_meV_per_atom": 22, "magnetic_order": "ferromagnetic"}, "notes_on_the_results": {"notes": ["The plasma frequency is 0.20 eV at 8° from the normal to the bc plane and 0.26 across that direction, with a root mean square of 0.24.", "The resistivity times λ is 834 × 10⁻¹⁶ Ω m² along b, 873 at 4° from c and 1400 at 4° from the normal to the bc plane, with a harmonic mean of 977. A product of over 999 isn't given as a value, since it is only rough, and the k-mesh's noise can make it far too low.", "The mean plasma frequency is 0.24 eV for the majority spin and 0.00 eV for the minority spin, which add in squares. In these sums the two spins have 0.04 and 0.00 states per eV and atom. With one relaxation time, the current's spin polarisation is 100%, in favour of the majority spin.", "In this method it has few carriers, whose number rests on a slight overlap of the bands, so these figures are only rough.", "The remaining notes are on the crystal's structure and ground state.", "The ground state's bands, in r²SCAN, touch or overlap only slightly, and that functional can close a real gap."]}, "run_times": {"this_property": ["r²SCAN single point with band energies, 5 runs (20 atoms, 256 k-points, spin-polarised): from 66 s (bands at 57 k-points) to 2.6 min (bands at 320 k-points) on 16 vCPUs (AMD EPYC), summing to 10 min.", "BoltzTraP2, band interpolation and Boltzmann transport, 3 runs (20 atoms, 11 bands): from 3 s (57 irreducible k-points) to 3 s (355 irreducible k-points) on 4 vCPUs, summing to 9 s.", "Together these used 2.7 vCPU-hours."]}}